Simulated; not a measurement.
{"material": "amorphous Ge₀.₇Si₀.₃O₂ on monolayer WS₂", "family": "amorphous insulators on monolayer channels", "design": {"channel": "WS2", "host": "Ge", "guest": "Si", "share": 0.3, "nitrogen": 0}, "what": "one periodic stack of amorphous Ge₀.₇Si₀.₃O₂ and monolayer WS₂, with two interfaces", "formula": "W12Ge30H8O90S24Si13", "method": "A stack is periodic, with one perfect trigonal prismatic sheet of 12 formula units between the two faces of a film of the insulator. The film was melted and quenched alone by the learned potential PET-MAD, with every mass set to 25 u, and four hydrogens on each face, which extra anions balance (two H₂O in an oxide). Restraints kept it within 21 Å, the anions apart, and each hydrogen on an anion near its face. That potential, with D3's dispersion, laid the sheet on the film and set the stack's height. Then r²SCAN+rVV10 relaxed its atoms for up to about eight steps at Γ, and r²SCAN at one other k-point lined up the sheet and the film's middle by the potentials at their atoms. The insulator's edges are medians over 6 cells of the glass alone, which PET-MAD quenched and r²SCAN relaxed. They are from PBE0 with 1/ε∞ of exact exchange, in one snapshot of PET-MAD's zero-point and 300 K vibrations. The sheet is cut from the 2H crystal, as r²SCAN+rVV10 relaxes that. Its edges are the free sheet's in HSE06, each moved as spin–orbit coupling moves r²SCAN's. The code is our DFT code, but for the crystal, the spin–orbit shifts and the glass's ε∞, which are VASP's.", "check_against_measurements": {"summary": "This method failed its check, against 20 barriers for holes by photoemission on MoS₂ and WS₂ of one or more layers. A change of insulator was 1.31 eV off (root mean square), where 0.5 was allowed and predicting no change gives 1.28. The values were 1.0 eV off, and the worst, one each of TiO₂ and ZnO, 2.5 eV. Three changes of channel on silica were 0.95 eV off, against 0.57. Six conduction edges by internal photoemission were from 0.4 eV too low to 1.4 eV too high. These figures are from before hydrogen was tethered to the anions in the melt. The channel's gap, which the barrier for electrons subtracts, is unchecked, as are the density, the permittivity and the bonds.", "properties": {}}, "caveats": ["The barriers rest on the dipoles of the film's faces, which the potential and the assumed amount of hydrogen set, and the standard errors leave that out. The potential feels no long-range field, and nothing keeps a film unpolarised. So a stack's barriers are for the film's middle, between faces whose own can differ by 2 eV. An insulator that is grown on a sheet may meet it quite differently, and its screening of the sheet's gap isn't included.", "A stack has a gap if r²SCAN gives it over 0.3 eV at its one k-point. The others are averaged in, and the mean is unsound if they are the majority.", "By our own rule, a cell is partly crystallised if its cations' strongest Bragg peak is over half a perfect crystal's. Glassy ones have 0.15 to 0.4 of it, and some lie between.", "The hybrid's gaps of these glasses can miss those of real films by about 2 eV either way. Silica's is 9.9 eV against a measured 8.9 (Afanas'ev and Stesmans, 2000).", "The quick quench leaves defects in some films, such as molecules of water, or silicon with under four anions."], "this_stack": {"electron_barrier_ev": 1.063, "hole_barrier_ev": 4.292, "r2scan_gap_at_one_k_point_ev": 2.42}, "mean_of_all_stacks": {"electron_barrier_ev": 1.052, "hole_barrier_ev": 4.305, "percent_with_a_gap": 81.25}, "partly_crystallised": false, "strongest_bragg_peak_of_the_cations": 0.275, "closest_pair_across_without_hydrogen": {"atoms": "S–O", "angstrom": 2.9}, "hydrogens_on_no_anion": 0, "oxygens_with_two_or_more_hydrogens": 0, "silicons_with_under_four_anions": 0, "quench_ps": 14.4, "structure_from_learned_potential": {"lattice_angstrom": [[10.97, 0.0, 0.0], [-5.485, 9.5, 0.0], [0.0, 0.0, 28.32]], "sites_fractional": [["W", 0.1938, 0.6822, 0.058], ["S", 0.8608, 0.3484, 0.0026], ["S", 0.8614, 0.3497, 0.1135], ["W", 0.361, 0.0156, 0.0583], ["S", 0.0272, 0.682, 0.0026], ["S", 0.027, 0.6818, 0.1129], ["W", 0.1953, 0.1826, 0.0583], ["S", 0.8608, 0.8487, 0.0028], ["S", 0.8616, 0.8493, 0.1126], ["W", 0.3615, 0.516, 0.0585], ["S", 0.0286, 0.1826, 0.003], ["S", 0.028, 0.1833, 0.1126], ["W", 0.5282, 0.8501, 0.0588], ["S", 0.1948, 0.5158, 0.0031], ["S", 0.1946, 0.5163, 0.1132], ["W", 0.5278, 0.349, 0.0583], ["S", 0.1945, 0.0159, 0.003], ["S", 0.1935, 0.0151, 0.1134], ["W", 0.6949, 0.6822, 0.0584], ["S", 0.3613, 0.3495, 0.0033], ["S", 0.3614, 0.3498, 0.1135], ["W", 0.8612, 0.0159, 0.0579], ["S", 0.5298, 0.6848, 0.0043], ["S", 0.5282, 0.6829, 0.1138], ["W", 0.6949, 0.1827, 0.0583], ["S", 0.3619, 0.8491, 0.0032], ["S", 0.3602, 0.8488, 0.1135], ["W", 0.8608, 0.5148, 0.0578], ["S", 0.5276, 0.1824, 0.0031], ["S", 0.5277, 0.1824, 0.1135], ["W", 0.0278, 0.8485, 0.0579], ["S", 0.6936, 0.5159, 0.0029], ["S", 0.695, 0.5156, 0.1133], ["W", 0.0272, 0.3496, 0.058], ["S", 0.6942, 0.0154, 0.0031], ["S", 0.6958, 0.0164, 0.1136], ["Si", 0.0538, 0.0419, 0.7164], ["O", 0.6221, 0.6347, 0.2969], ["Ge", 0.3382, 0.626, 0.7717], ["Ge", 0.1678, 0.0949, 0.5607], ["O", 0.6537, 0.2068, 0.7293], ["O", 0.7827, 0.0598, 0.692], ["O", 0.672, 0.7, 0.4285], ["O", 0.5975, 0.0773, 0.635], ["O", 0.5025, 0.5452, 0.6616], ["Ge", 0.8328, 0.2727, 0.3979], ["O", 0.453, 0.7894, 0.6557], ["O", 0.8058, 0.9707, 0.5111], ["O", 0.6592, 0.168, 0.3816], ["O", 0.3973, 0.5491, 0.9196], ["O", 0.2268, 0.0168, 0.2474], ["O", 0.7131, 0.8234, 0.6373], ["O", 0.8589, 0.521, 0.5246], ["Ge", 0.8088, 0.1059, 0.5448], ["O", 0.8458, 0.0846, 0.6032], ["O", 0.5078, 0.766, 0.7626], ["O", 0.117, 0.8249, 0.3184], ["O", 0.9905, 0.6053, 0.7036], ["O", 0.4558, 0.2789, 0.6667], ["O", 0.1401, 0.552, 0.3083], ["Ge", 0.6688, 0.2128, 0.7902], ["O", 0.5626, 0.0481, 0.2928], ["O", 0.9406, 0.2768, 0.5309], ["Ge", 0.1406, 0.8342, 0.2566], ["Ge", 0.2897, 0.0328, 0.4601], ["O", 0.4661, 0.4327, 0.3946], ["O", 0.9055, 0.6102, 0.6136], ["Si", 0.8244, 0.9874, 0.6488], ["O", 0.5739, 0.0325, 0.8094], ["O", 0.1681, 0.9199, 0.4178], ["O", 0.2117, 0.0797, 0.5033], ["O", 0.4359, 0.5295, 0.4876], ["O", 0.7015, 0.4916, 0.6861], ["O", 0.9451, 0.8413, 0.4753], ["O", 0.2028, 0.7212, 0.2393], ["Ge", 0.8569, 0.5064, 0.6643], ["O", 0.2182, 0.6752, 0.753], ["Si", 0.8643, 0.8469, 0.7962], ["Ge", 0.6858, 0.5184, 0.8245], ["Ge", 0.8754, 0.8646, 0.527], ["Ge", 0.8535, 0.7598, 0.424], ["O", 0.6238, 0.4376, 0.4735], ["O", 0.1191, 0.4398, 0.2266], ["O", 0.8262, 0.3398, 0.4531], ["Ge", 0.2073, 0.8401, 0.3714], ["O", 0.0275, 0.4054, 0.7402], ["Si", 0.0511, 0.5631, 0.7481], ["Ge", 0.7224, 0.1758, 0.6782], ["O", 0.6426, 0.0819, 0.5316], ["Ge", 0.9679, 0.5648, 0.8571], ["Si", 0.1184, 0.3357, 0.7604], ["O", 0.408, 0.1869, 0.4309], ["O", 0.9283, 0.8827, 0.3789], ["O", 0.2122, 0.2124, 0.3834], ["Si", 0.5647, 0.4392, 0.6517], ["Si", 0.4493, 0.9278, 0.6354], ["O", 0.0484, 0.0995, 0.304], ["Si", 0.0939, 0.5557, 0.2545], ["O", 0.9172, 0.1656, 0.8878], ["O", 0.0697, 0.1882, 0.7357], ["O", 0.617, 0.4463, 0.5966], ["O", 0.4704, 0.6343, 0.5768], ["O", 0.979, 0.0091, 0.2075], ["Ge", 0.5338, 0.6985, 0.6325], ["Si", 0.3796, 0.2627, 0.3865], ["O", 0.3836, 0.96, 0.4829], ["O", 0.171, 0.2548, 0.5672], ["O", 0.2286, 0.2562, 0.2224], ["Ge", 0.4757, 0.9307, 0.526], ["O", 0.2103, 0.0727, 0.7065], ["Ge", 0.7784, 0.5657, 0.5694], ["O", 0.7668, 0.6748, 0.7902], ["O", 0.8318, 0.266, 0.8148], ["O", 0.5331, 0.5134, 0.8451], ["O", 0.7497, 0.7001, 0.5488], ["Ge", 0.1214, 0.3382, 0.5245], ["O", 0.3906, 0.9378, 0.368], ["Ge", 0.4507, 0.6045, 0.2942], ["O", 0.6233, 0.3435, 0.8038], ["Ge", 0.5124, 0.1021, 0.3453], ["O", 0.7204, 0.6799, 0.2067], ["O", 0.2842, 0.4548, 0.751], ["O", 0.4584, 0.7737, 0.5047], ["O", 0.9789, 0.9135, 0.754], ["Ge", 0.55, 0.5276, 0.4459], ["O", 0.0009, 0.7652, 0.2156], ["O", 0.3513, 0.9611, 0.6695], ["Si", 0.9584, 0.29, 0.8498], ["O", 0.3942, 0.894, 0.5813], ["O", 0.9999, 0.4348, 0.8794], ["O", 0.7799, 0.9348, 0.7928], ["Ge", 0.7986, 0.4786, 0.4665], ["O", 0.9321, 0.1856, 0.401], ["O", 0.4139, 0.5757, 0.2306], ["Ge", 0.1181, 0.0924, 0.2486], ["O", 0.0025, 0.9463, 0.5705], ["Si", 0.0963, 0.523, 0.3629], ["O", 0.0885, 0.7315, 0.8795], ["O", 0.9401, 0.8889, 0.8478], ["O", 0.4385, 0.2127, 0.3405], ["O", 0.7536, 0.9743, 0.3361], ["O", 0.8711, 0.8326, 0.2811], ["Ge", 0.4648, 0.6186, 0.8644], ["Ge", 0.1167, 0.2819, 0.4104], ["Ge", 0.2584, 0.4159, 0.2435], ["O", 0.2807, 0.0877, 0.601], ["O", 0.1509, 0.6703, 0.3902], ["O", 0.2264, 0.5207, 0.5314], ["Ge", 0.6089, 0.8919, 0.8068], ["O", 0.0879, 0.3098, 0.8168], ["O", 0.8377, 0.3394, 0.653], ["O", 0.3092, 0.4337, 0.305], ["O", 0.1743, 0.4518, 0.3904], ["Si", 0.7181, 0.7508, 0.2564], ["O", 0.9691, 0.9985, 0.6669], ["O", 0.5793, 0.8028, 0.8617], ["O", 0.6561, 0.8592, 0.2483], ["O", 0.1511, 0.2841, 0.47], ["O", 0.3183, 0.6011, 0.8333], ["Ge", 0.8988, 0.95, 0.3279], ["O", 0.4556, 0.7538, 0.3184], ["O", 0.9314, 0.5108, 0.2473], ["Ge", 0.3243, 0.104, 0.6604], ["Ge", 0.6045, 0.9142, 0.2994], ["O", 0.8019, 0.5397, 0.8713], ["O", 0.9265, 0.4186, 0.3616], ["O", 0.9709, 0.5688, 0.7954], ["Si", 0.3986, 0.6165, 0.5256], ["O", 0.8701, 0.6078, 0.4213], ["H", 0.915, 0.5804, 0.2317], ["H", 0.9663, 0.8287, 0.208], ["H", 0.6277, 0.628, 0.1928], ["H", 0.9971, 0.0714, 0.1808], ["H", 0.1838, 0.7569, 0.8714], ["H", 0.3138, 0.5544, 0.9266], ["H", 0.9281, 0.0869, 0.8783], ["H", 0.9982, 0.8507, 0.8582]]}, "structure_after_r2scan": {"lattice_angstrom": [[10.97, 0.0, 0.0], [-5.485, 9.5, 0.0], [0.0, 0.0, 28.32]], "sites_fractional": [["W", 0.2285, 0.6868, 0.0596], ["S", 0.8943, 0.3526, 0.0037], ["S", 0.8948, 0.3531, 0.1149], ["W", 0.3948, 0.0195, 0.0596], ["S", 0.062, 0.6861, 0.0039], ["S", 0.0616, 0.686, 0.1148], ["W", 0.2289, 0.1863, 0.0594], ["S", 0.895, 0.8524, 0.0035], ["S", 0.895, 0.8524, 0.1141], ["W", 0.3951, 0.5194, 0.0593], ["S", 0.062, 0.1866, 0.0038], ["S", 0.0614, 0.1866, 0.114], ["W", 0.5621, 0.8538, 0.0598], ["S", 0.2274, 0.5199, 0.0046], ["S", 0.2283, 0.5193, 0.1147], ["W", 0.5617, 0.3529, 0.0594], ["S", 0.2287, 0.0198, 0.0039], ["S", 0.2278, 0.0193, 0.115], ["W", 0.7288, 0.686, 0.0593], ["S", 0.3952, 0.3528, 0.004], ["S", 0.3953, 0.3531, 0.1149], ["W", 0.8945, 0.0191, 0.0589], ["S", 0.5632, 0.6879, 0.0047], ["S", 0.5613, 0.6858, 0.1146], ["W", 0.7284, 0.1863, 0.0594], ["S", 0.3954, 0.8531, 0.0042], ["S", 0.3949, 0.8533, 0.1152], ["W", 0.895, 0.5193, 0.0593], ["S", 0.5615, 0.1861, 0.004], ["S", 0.5618, 0.1864, 0.1149], ["W", 0.0618, 0.8528, 0.0592], ["S", 0.7283, 0.5194, 0.0038], ["S", 0.7287, 0.5192, 0.1147], ["W", 0.0606, 0.353, 0.0593], ["S", 0.7276, 0.0194, 0.0038], ["S", 0.7292, 0.0202, 0.115], ["Si", 0.0454, 0.0337, 0.7159], ["O", 0.6109, 0.6377, 0.2995], ["Ge", 0.329, 0.6145, 0.7715], ["Ge", 0.1608, 0.0949, 0.5602], ["O", 0.6475, 0.2058, 0.7276], ["O", 0.7725, 0.0552, 0.6913], ["O", 0.6633, 0.7039, 0.4293], ["O", 0.5869, 0.0706, 0.6338], ["O", 0.4914, 0.5382, 0.6585], ["Ge", 0.8256, 0.2778, 0.3955], ["O", 0.4412, 0.7837, 0.6543], ["O", 0.8006, 0.9682, 0.5115], ["O", 0.6506, 0.1804, 0.3803], ["O", 0.4088, 0.5509, 0.9196], ["O", 0.2111, 0.0264, 0.2515], ["O", 0.702, 0.8188, 0.6368], ["O", 0.8531, 0.5243, 0.5223], ["Ge", 0.8003, 0.1022, 0.545], ["O", 0.8388, 0.0803, 0.603], ["O", 0.4981, 0.7533, 0.7603], ["O", 0.1042, 0.8289, 0.3205], ["O", 0.9828, 0.5967, 0.7029], ["O", 0.455, 0.2752, 0.6661], ["O", 0.1412, 0.5642, 0.3095], ["Ge", 0.6623, 0.2035, 0.7886], ["O", 0.5499, 0.0497, 0.2926], ["O", 0.9292, 0.2741, 0.5311], ["Ge", 0.1272, 0.8431, 0.2583], ["Ge", 0.2836, 0.038, 0.4595], ["O", 0.4568, 0.4374, 0.3936], ["O", 0.9003, 0.605, 0.6124], ["Si", 0.8148, 0.982, 0.6487], ["O", 0.5667, 0.0213, 0.805], ["O", 0.1591, 0.922, 0.419], ["O", 0.203, 0.0823, 0.5026], ["O", 0.4249, 0.5277, 0.4866], ["O", 0.6961, 0.4932, 0.6843], ["O", 0.9362, 0.8345, 0.4765], ["O", 0.1966, 0.7357, 0.2415], ["Ge", 0.8497, 0.5019, 0.6632], ["O", 0.2085, 0.664, 0.7534], ["Si", 0.8571, 0.8354, 0.7936], ["Ge", 0.6786, 0.5087, 0.8224], ["Ge", 0.8692, 0.8617, 0.528], ["Ge", 0.845, 0.7642, 0.4241], ["O", 0.6169, 0.4405, 0.472], ["O", 0.1092, 0.4527, 0.2275], ["O", 0.823, 0.3463, 0.4512], ["Ge", 0.1987, 0.8442, 0.3721], ["O", 0.0184, 0.3952, 0.7386], ["Si", 0.0419, 0.5524, 0.7474], ["Ge", 0.7126, 0.1708, 0.6766], ["O", 0.6341, 0.0767, 0.532], ["Ge", 0.9584, 0.5542, 0.8561], ["Si", 0.1086, 0.326, 0.7599], ["O", 0.3986, 0.1926, 0.43], ["O", 0.9202, 0.8965, 0.3821], ["O", 0.2024, 0.2157, 0.3826], ["Si", 0.5586, 0.4358, 0.65], ["Si", 0.4379, 0.922, 0.634], ["O", 0.0303, 0.1091, 0.3056], ["Si", 0.0895, 0.5702, 0.2565], ["O", 0.9074, 0.1542, 0.8867], ["O", 0.0558, 0.1758, 0.7366], ["O", 0.611, 0.4415, 0.595], ["O", 0.4651, 0.6388, 0.5743], ["O", 0.9596, 0.0131, 0.2108], ["Ge", 0.5234, 0.6942, 0.6311], ["Si", 0.3699, 0.2673, 0.3854], ["O", 0.3856, 0.9735, 0.4816], ["O", 0.1591, 0.2523, 0.5665], ["O", 0.2108, 0.2623, 0.2232], ["Ge", 0.4659, 0.9291, 0.5247], ["O", 0.2045, 0.0754, 0.7044], ["Ge", 0.7727, 0.5632, 0.5685], ["O", 0.7614, 0.6639, 0.7872], ["O", 0.825, 0.2525, 0.8122], ["O", 0.5252, 0.5048, 0.8411], ["O", 0.7429, 0.6992, 0.5508], ["Ge", 0.1098, 0.3362, 0.5239], ["O", 0.3821, 0.9454, 0.3691], ["Ge", 0.4393, 0.6066, 0.2958], ["O", 0.6165, 0.3326, 0.8032], ["Ge", 0.5021, 0.1075, 0.3444], ["O", 0.7162, 0.6847, 0.2103], ["O", 0.2745, 0.444, 0.7499], ["O", 0.4411, 0.7706, 0.5021], ["O", 0.9768, 0.903, 0.7526], ["Ge", 0.5414, 0.5301, 0.4451], ["O", 0.9918, 0.7741, 0.2163], ["O", 0.3392, 0.9559, 0.6675], ["Si", 0.949, 0.2789, 0.849], ["O", 0.3835, 0.8897, 0.5797], ["O", 0.9867, 0.4223, 0.8785], ["O", 0.7729, 0.9229, 0.7875], ["Ge", 0.7923, 0.4831, 0.4643], ["O", 0.9225, 0.1883, 0.399], ["O", 0.4026, 0.5833, 0.2326], ["Ge", 0.1011, 0.1003, 0.2504], ["O", 0.9989, 0.9432, 0.5709], ["Si", 0.0919, 0.5299, 0.3634], ["O", 0.0777, 0.7213, 0.878], ["O", 0.9273, 0.8784, 0.846], ["O", 0.428, 0.2173, 0.3394], ["O", 0.7376, 0.9774, 0.3388], ["O", 0.8612, 0.8368, 0.2852], ["Ge", 0.4633, 0.613, 0.8631], ["Ge", 0.1066, 0.2844, 0.4096], ["Ge", 0.2458, 0.4239, 0.2442], ["O", 0.2801, 0.0955, 0.5994], ["O", 0.1447, 0.6755, 0.3918], ["O", 0.2156, 0.518, 0.5313], ["Ge", 0.6034, 0.8818, 0.8032], ["O", 0.0816, 0.3043, 0.8165], ["O", 0.8257, 0.3336, 0.6506], ["O", 0.2977, 0.4349, 0.3056], ["O", 0.1666, 0.4566, 0.3918], ["Si", 0.7091, 0.7542, 0.2594], ["O", 0.9576, 0.9897, 0.6669], ["O", 0.5783, 0.7968, 0.8584], ["O", 0.6462, 0.8615, 0.2506], ["O", 0.1366, 0.2809, 0.4693], ["O", 0.3136, 0.5934, 0.8332], ["Ge", 0.8855, 0.9579, 0.3303], ["O", 0.4439, 0.7559, 0.3205], ["O", 0.9262, 0.527, 0.2538], ["Ge", 0.3188, 0.1027, 0.6591], ["Ge", 0.5909, 0.9155, 0.3008], ["O", 0.7933, 0.5326, 0.8696], ["O", 0.9225, 0.4241, 0.3598], ["O", 0.9587, 0.555, 0.7943], ["Si", 0.387, 0.6155, 0.5241], ["O", 0.8599, 0.6115, 0.4187], ["H", 0.904, 0.5872, 0.2348], ["H", 0.9526, 0.8341, 0.2089], ["H", 0.6323, 0.6516, 0.1912], ["H", 0.9795, 0.0697, 0.1824], ["H", 0.1746, 0.7451, 0.8747], ["H", 0.3231, 0.5504, 0.9281], ["H", 0.9177, 0.0747, 0.8778], ["H", 0.985, 0.8416, 0.8579]]}, "definitions": "The barrier for holes is the channel's valence edge less the insulator's, and that for electrons is the insulator's conduction edge less the channel's. By our own rule, the glass's valence edge passes over one filled level for every 20 anions, which in oxides usually puts it 0.2 to 0.7 eV under the highest, and with nitrogen can put it further. Its conduction edge passes over up to as many empty levels that are spread over fewer than ten atoms.", "run_times": ["r²SCAN and HSE06 on the channel in our DFT code, 2 runs (3 to 12 atoms): 22 to 28 s each on 16 vCPUs (AMD EPYC, Intel Xeon).", "melt, quench and vibrations of the glass with PET-MAD, 6 runs (111 atoms): 1,515 to 1,641 s each on 4 vCPUs (AMD EPYC).", "r²SCAN relaxation of the glass in our DFT code, 6 runs (111 atoms): 100 to 684 s each on 16 vCPUs (AMD EPYC).", "levels of the glass in our DFT code, once with HSE06 and twice with dielectric-dependent PBE0, 6 runs (111 atoms): 326 to 715 s each on 16 vCPUs (AMD EPYC, Intel Xeon).", "melt and quench of the film with PET-MAD, 16 runs (141 atoms): 900 to 4,262 s each on 4 vCPUs (AMD EPYC, Intel Xeon).", "relaxation of the sheet on the film with PET-MAD and D3, 16 runs (177 atoms): 357 to 1,102 s each on 4 vCPUs (AMD EPYC, Intel Xeon).", "r²SCAN+rVV10 relaxation of the stack in our DFT code, 16 runs (177 atoms): 71 to 198 s each on 16 vCPUs (AMD EPYC, Intel Xeon)."]}